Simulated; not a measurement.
{"formula": "LaHfNbN3", "space_group": "P2_1/m", "property": "relaxed structure and formation energy", "method": {"name": "r²SCAN", "program": "dft", "known_error": "On compounds other than oxides and halides in our tests, it missed measured formation enthalpies by 0.06 eV per atom and volumes by 1.6% on average. Its competing phases and elements may have used any of our builds. Put on one zero, their energies agreed within 0.13 meV per atom in nine of ten, but about one magnetic run in fifty ended in another state."}, "notes": ["A learned potential took the relaxation's first steps, and DFT finished it. No distortion of lower symmetry was looked for, except any that an order of spins or orbitals brings, so the crystal may be unstable against one.", "The values with spin–orbit coupling rest on a further run, with no atom moved. All the others leave it out.", "The hull is built from a list of measured and predicted phases of these elements, in the same method. Most of those were relaxed by a learned potential and then loosely by DFT, which in a few left the potential's cell as it was.", "In our tests the cohesive energies of 22 transition metals missed by 0.4 eV per atom on average, and a compound carries its elements' errors in proportion.", "The states at the Fermi level are averaged over about 0.1 eV.", "A label such as N1 counts that element's sites, in the structure's order.", "Our list of phases has no other structure of this formula, so none was compared."], "values": {"formation_energy_eV_per_atom": -1.605, "energy_above_hull_meV_per_atom": 31, "cohesive_energy_eV_per_atom": 6.79, "band_gap_eV": 0.0, "states_at_fermi_level_per_eV_per_atom": 0.31, "unenhanced_sommerfeld_coefficient_mJ_per_K2_per_mol_of_atoms": 0.74, "density_g_per_cm3": 9.44, "volume_Å3_per_atom": 13.26, "magnetic_order": "none", "formation_energy_with_spin_orbit_eV_per_atom": -1.604, "band_gap_with_spin_orbit_eV": 0.0, "states_at_fermi_level_with_spin_orbit_per_eV_per_atom": 0.31, "dimensions_of_bonding": 3, "is_polar": false, "nearest_neighbours_Å": {"Nb–N": 2.15, "Hf–N": 2.25, "La–N": 2.48}, "neighbours": {"La": "7 N at 2.48 to 2.63 Å, 4 La (2 at 3.31 and 2 at 3.72 Å), 5 Nb (2 at 3.33, 2 at 3.38 and 1 at 3.40 Å) and 4 Hf (2 at 3.42, 1 at 3.59 and 1 at 3.60 Å)", "Hf": "6 N at 2.25 to 2.30 Å, 2 Nb at 3.10 Å, 6 Hf (2 at 3.31, 2 at 3.41 and 2 at 3.43 Å) and 4 La (2 at 3.42, 1 at 3.59 and 1 at 3.60 Å) [HfN₆ trigonal prism]", "Nb": "5 N at 2.15 to 2.27 Å, 4 Nb (2 at 2.93 and 2 at 3.31 Å), 2 Hf at 3.10 Å and 5 La (2 at 3.33, 2 at 3.38 and 1 at 3.40 Å)", "N1": "3 Hf (1 at 2.26 and 2 at 2.30 Å), 1 Nb at 2.27 Å and 2 La at 2.61 Å", "N2": "1 Nb at 2.24 Å, 3 Hf (1 at 2.25 and 2 at 2.27 Å) and 2 La at 2.63 Å", "N3": "3 Nb (2 at 2.15 and 1 at 2.16 Å) and 3 La (1 at 2.48 and 2 at 2.62 Å)"}, "lowest_mixture_of_other_formulas": [{"formula": "La3Nb2N6", "space_group": "I4/mmm", "share_of_atoms": 0.367, "formation_energy_eV_per_atom": -1.561, "structure_is_from": "the Materials Project"}, {"formula": "LaHf2N3", "space_group": "P-3m1", "share_of_atoms": 0.3, "formation_energy_eV_per_atom": -1.846, "structure_is_from": "OQMD"}, {"formula": "LaHf4N6", "space_group": "Cmcm", "share_of_atoms": 0.183, "formation_energy_eV_per_atom": -1.919, "structure_is_from": "Alexandria"}, {"formula": "Nb2N", "space_group": "P-31m", "share_of_atoms": 0.15, "formation_energy_eV_per_atom": -1.052, "structure_is_from": "the Materials Project"}], "energy_above_that_mixture_meV_per_atom": 31}, "structure": {"cell": {"a": 5.754, "b": 3.31, "c": 8.585, "beta": 103.38}, "sites": [["La", "2e", 0.1443, 0.25, 0.192], ["Hf", "2e", 0.7318, 0.25, 0.4502], ["Nb", "2e", 0.3804, 0.25, 0.8641], ["N", "2e", 0.0657, 0.25, 0.6492], ["N", "2e", 0.5321, 0.25, 0.6462], ["N", "2e", 0.7379, 0.25, 0.014]], "relaxed_in": "r²SCAN", "before_relaxation": {"source": "a calculated one from the Alexandria database", "space_group": "P2_1/m", "cell": {"a": 5.764, "b": 3.322, "c": 8.612, "beta": 103.16}, "sites": [["La", "2e", 0.1436, 0.25, 0.1919], ["Hf", "2e", 0.7324, 0.25, 0.4518], ["Nb", "2e", 0.3797, 0.25, 0.864], ["N", "2e", 0.065, 0.25, 0.649], ["N", "2e", 0.5324, 0.25, 0.6464], ["N", "2e", 0.7402, 0.25, 0.0135]]}}, "notes_on_the_results": {"notes": ["Through its 7 N, La shares faces with 2 La, edges with 2 La, 4 Hf and 5 Nb, and corners with 4 Hf and 3 Nb. Through its 6 N, Hf shares edges with 4 La, 6 Hf and 2 Nb, and corners with 4 La and 2 Nb. Through its 5 N, Nb shares edges with 5 La, 2 Hf and 2 Nb, and corners with 3 La, 2 Hf and 2 Nb (Nb–N–Nb 101°).", "The formation energy is relative to double hcp La, hcp Hf, bcc Nb and N₂ molecules.", "No lower state came from starting with parallel or opposed spins."]}, "run_times": {"relaxation_and_ground_state": ["The learned potential PET-MAD, first guess at the structure, which DFT may not use (12 atoms): 15 s on 4 vCPUs (AMD EPYC).", "r²SCAN single point, 4 runs (12 atoms): from 17 s (192 k-points, light settings) to 23 s (60 k-points, spin-polarised) on 4 vCPUs (AMD EPYC), summing to 75 s.", "r²SCAN single point, 9 runs: from 9 s (12 atoms, 192 k-points, spin-polarised, light settings) to 29 s (24 atoms, 108 k-points, spin-polarised, light settings) on 16 vCPUs (AMD EPYC), summing to 2.5 min.", "r²SCAN relaxation (12 atoms, 252 k-points, 6 steps): 17 s on 16 vCPUs (AMD EPYC).", "r²SCAN single point with band energies (12 atoms, 294 k-points, bands at 382 k-points): 17 s on 16 vCPUs (AMD EPYC).", "r²SCAN single point with density of states (12 atoms, 120 k-points, 960-point k-mesh for the density of states): 15 s on 16 vCPUs (AMD EPYC).", "r²SCAN+SOC single point with density of states (12 atoms, 120 k-points, 960-point k-mesh for the density of states): 53 s on 16 vCPUs (AMD EPYC).", "Together these used 73 vCPU-minutes."]}}